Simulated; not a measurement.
{"formula": "LiInMo3O8", "space_group": "P3m1", "property": "point defect", "of": {"defect": "F on O's site", "site": ["O", "3d", 0.1587, 0.8413, 0.7795]}, "method": {"name": "HSE06 supercell at one k-point, with the atoms held where r²SCAN left them after a search in PBEsol, and corrected for its size", "program": "VASP 6.6.1, with our DFT code for the band gap and the permittivities, and pydefect 0.10.1 for the correction"}, "notes": ["Only the nearest neighbours are listed, so longer bonds may be left out.", "In such a compound of Mo, HSE06's gap may be too wide as well as too narrow, and the levels' depths err with it.", "The remaining notes are on the crystal's structure and ground state.", "The gap in r²SCAN is typically 20 to 30% too narrow, by our tests."], "caution": "Some of these results are doubtful; see the notes after them.", "values": {"host_band_gap_eV": 2.68, "stable_charges": [1, 0], "further_charges_may_be_stable": true, "transition_levels": [{"charges": "+1/0", "above_valence_band_eV": 2.11, "below_conduction_band_eV": 0.58}]}, "structure": {"cell": {"a": 5.737, "c": 5.02}, "sites": [["Li", "1a", 0, 0, 0], ["In", "1b", "1/3", "2/3", 0.0331], ["Mo", "3d", 0.813, 0.187, 0.555], ["O", "1a", 0, 0, 0.3604], ["O", "1c", "2/3", "1/3", 0.8352], ["O", "3d", 0.1587, 0.8413, 0.7795], ["O", "3d", 0.5007, 0.4993, 0.3174]], "relaxed_in": "r²SCAN", "starting_structure": "a calculated one from the Materials Project"}, "ground_state": {"method": "r²SCAN", "program": "our DFT code", "energy_above_hull_meV_per_atom": 0, "magnetic_order": "none"}, "notes_on_the_results": {"notes": ["Charges from +1 to −1 were calculated, in a supercell of 78 atoms whose images lie 9.9 Å apart. There, at one mean-value k-point, away from Γ, VASP relaxed twelve defect structures with PBEsol, and then, with r²SCAN, the best at each charge that the defect held. A relaxation stops, often at its first step in the second functional, once it is predicted to gain under 4 meV more in the first or 8 meV in the second, and that gain is counted. One that runs out of steps may have up to 50 meV left. The size correction (after Kumagai and Oba) uses a static permittivity of 8.5 to 16.1 by axis. Of three sites it is on the one that is lowest at a charge of +1, by 0.20 and 0.37 eV in PBEsol. Its other charges were started only there, and on another site its levels may differ. Of the four sites that O has, only three were calculated.", "VASP then ran HSE06 on two of the defect's structures and on the perfect cell, with the atoms held. Those are the states that were stable in r²SCAN or might become so, and the hybrid hasn't tested any other charge. The valence-band top is the perfect cell's highest level, moved by r²SCAN's step from its k-point to the true top, and the gap of 2.7 eV is HSE06's by our DFT code.", "As the Fermi level rises through the gap, the defect's charge goes from +1 to 0. (+1/0) lies 2.11 eV above the valence-band top and 0.58 eV below the conduction-band bottom. No negative state was found to be stable in the gap (but no starting structure put a second electron into the first one's distortion).", "Counting from the valence-band top, the study from r²SCAN's energies, in the same gap, has (+1/0) at 1.95 eV. That study's energy at a charge of 0 isn't plain r²SCAN's, whose self-interaction tends to spread a carrier. The trapped electron's energy is taken from its orbital, as calculated in the same structure without that carrier. Not all of that study's levels are settled.", "At a charge of +1, it has 1 Li at 1.94 Å, 2 Mo at 2.23 Å and 1 In at 2.25 Å, where O had 1 Li at 1.93 Å, 2 Mo at 2.07 Å and 1 In at 2.15 Å. At a charge of 0, with one unpaired electron and 71% of the atoms' spin on one Mo, it has 1 Li at 1.94 Å, 2 Mo at 2.23 Å and 1 In at 2.23 Å, where O had 1 Li at 1.93 Å, 2 Mo at 2.07 Å and 1 In at 2.15 Å.", "At a charge of 0, HSE06 leaves a force of 1.0 eV/Å, net of any in the perfect cell, on an atom, so that state might gain up to some tenths of an eV by relaxing. With self-interaction taken out, the study in r²SCAN traps an electron 0.73 eV from the conduction-band bottom, at a charge of 0. Methods can differ by half an eV or more on such a carrier, even on one structure.", "At a charge of −1 the extra electrons spread widely from each of the search's usual starting structures that settled in PBEsol, whose conduction band lies too low. So four distorted starting structures were relaxed again at a k-point where that band lies 0.10 eV higher. None gave a settled structure with those electrons localised in the gap. A DX centre isn't ruled out."], "on_the_method": {"known_error": "Twenty donors' levels were 0.13 eV from measured ones on average, but the eight deeper than 0.1 eV were 0.3 off and the worst 1.2."}}, "run_times": {"this_property": ["Our DFT code, r²SCAN single point (13 atoms, 80 k-points): 7 s on 4 vCPUs (Intel Xeon).", "Our DFT code, HSE06 single point with band energies (13 atoms, 80 k-points, bands at 2 k-points): 38 s on 16 vCPUs (Intel Xeon).", "Our DFT code, r²SCAN single point with band energies (13 atoms, 150 k-points, bands at 4 k-points): 11 s on 4 vCPUs (Intel Xeon).", "Our DFT code, r²SCAN DFPT Γ-point phonons, permittivity and Born charges with their ground state (13 atoms, 150 k-points, further k-points of its own for the field's response): 49 s on 16 vCPUs (Intel Xeon).", "pydefect, finite-size charge corrections, 16 runs: 2 to 3 s each on 4 vCPUs, summing to 36 s.", "Its runs, timed or not, include those on the perfect crystal, and the semilocal search for the defect's structures."]}}